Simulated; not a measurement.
{"formula": "Sc5Co4Ni", "space_group": "P4/mmm", "property": "surface energy and work function", "of": {"face": "(1 1 0)", "termination": "Sc5Co4Ni, with Sc5Co4Ni at 2.22 Å beneath it as cut"}, "method": {"name": "r²SCAN on a slab", "program": "dft", "known_error": "In our r²SCAN tests on four faces of Fe and Ni, work functions were 0.25 to 1.0 eV too low, and Fe's mean surface energy matched measurement; other magnets' are untested."}, "notes": ["The slab was started in the crystal's magnetic order, and no other was tried at the face.", "The surface stress is rough: in our test on one face of a metal, it went from 0.8 to 1.9 N/m with the mesh and the thickness.", "The moments are sizes, for each element's outermost atoms, however deep those lie. Each is within a sphere whose radius is about 0.4 of its atom's shortest bond, so a change in that bond at the face changes the value by that alone.", "The slab is bare and stoichiometric. A learned potential (PET-OMat) chose its cut and starting positions, from which r²SCAN relaxed it. A reconstruction may have been missed, and no other thickness was tried.", "The remaining notes are on the crystal's structure and ground state.", "r²SCAN puts the magnetic metals Cr, Fe and Co too low in energy beside many of their compounds, so one that has been made can seem unstable, most of all where that element is among its competing phases.", "r²SCAN can give a metal moments that are too large, or that the real one lacks, and can choose the wrong order."], "structure": {"cell": {"a": 3.146, "c": 15.666}, "sites": [["Sc", "1a", 0, 0, 0], ["Sc", "2g", 0, 0, 0.1996], ["Sc", "2g", 0, 0, 0.3984], ["Co", "2h", 0.5, 0.5, 0.1005], ["Co", "2h", 0.5, 0.5, 0.3024], ["Ni", "1d", 0.5, 0.5, 0.5]], "relaxed_in": "r²SCAN", "starting_structure": "a calculated one from the Open Quantum Materials Database", "slab": {"atoms": 50, "thickness_A": 11.1, "surface_cell": {"a": 4.45, "b": 15.67, "gamma": 90.0}}}, "values": {"surface_energy_J_per_m2": 1.82, "work_function_eV": 4.02, "tensile_surface_stress_averaged_over_directions_N_per_m": 0.9, "outer_atoms_move_out_from_slab_middle_A": {"Sc": -0.01, "Co": -0.14, "Ni": -0.23}, "moment_within_spheres_of_topmost_atoms_μB": {"Sc": 0.33, "Co": 1.42}, "their_moment_within_spheres_in_the_crystal_μB": {"Sc": 0.31, "Co": 1.17}}, "ground_state": {"method": "r²SCAN", "program": "dft", "energy_above_hull_meV_per_atom": 4, "magnetic_order": "ferromagnetic"}, "notes_on_the_results": {"notes": ["The cut breaks 23.0 Sc–Co (2.69 to 2.75 Å), 14.3 Sc–Sc (3.15 Å), 11.5 Co–Co (3.15 Å), 5.7 Sc–Ni (2.74 Å) and 2.9 Ni–Ni (3.15 Å) bonds per nm², for the two new faces together."]}, "run_times": {"this_property": ["The learned potential PET-OMat, first guess at the structure, which DFT may not use (10 atoms): 10 s on 4 vCPUs (AMD EPYC).", "The learned potential PET-OMat, screening and relaxations of candidate slabs, 4 runs (at most 96 atoms): from 25 s (1 face) to 1.9 min (15 faces) on 16 vCPUs (Intel Xeon), summing to 3.3 min.", "r²SCAN relaxation in a fixed cell, 4 runs (spin-polarised, cell with vacuum): from 33 s (10 atoms, 144 k-points, 5 steps) to 8.4 min (40 atoms, 36 k-points, 6 steps) on 16 vCPUs (Intel Xeon), summing to 20 min.", "r²SCAN single point, 7 runs (spin-polarised): from 38 s (10 atoms, 324 k-points, cell with vacuum) to 9.7 min (40 atoms, 72 k-points, cell with vacuum) on 16 vCPUs, summing to 26 min.", "Together these used 13 vCPU-hours.", "These runs were for 4 cuts of its faces together."]}}